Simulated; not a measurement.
{"formula": "Hg2Cd", "space_group": "I4/mmm", "property": "plasma frequency and Fermi velocity", "method": {"name": "r²SCAN", "program": "The DFT code and BoltzTraP2 26.3.1", "known_error": "In our tests on 28 metals, its plasma frequencies missed the measured ones by 13% in the median and were mostly too high, most of all in the magnets Fe and FeSn, at 1.7 and 2.6 times the measured."}, "notes": ["BoltzTraP2 interpolated the bands from 1724 irreducible k-points. The sums over the Fermi surface are at 300 K, without spin–orbit coupling. The plasma frequency is Drude's, unscreened. All electrons are taken to have one mean free path λ, which isn't calculated. Correlations that make electrons heavier are left out."], "caution": "The crystal's structure or ground state is in some doubt; see the notes after the results.", "structure": {"cell": {"a": 4.082, "c": 8.589}, "sites": [["Hg", "4e", 0, 0, 0.3328], ["Cd", "2a", 0, 0, 0]], "relaxed_in": "r²SCAN", "starting_structure": "a calculated one from the Materials Project"}, "values": {"plasma_frequency_eV": 7.73, "rms_fermi_velocity_1e5_m_per_s": 13.8, "resistivity_times_mean_free_path_1e-16_ohm_m2": 11.7, "lowest_plasma_frequency_eV": 7.34, "highest_plasma_frequency_eV": 8.45, "resistivity_times_mean_free_path_along_best_axis_1e-16_ohm_m2": 9.82, "resistivity_times_mean_free_path_along_worst_axis_1e-16_ohm_m2": 12.9}, "ground_state": {"method": "r²SCAN", "program": "dft", "energy_above_hull_meV_per_atom": 8, "magnetic_order": "none"}, "notes_on_the_results": {"notes": ["The plasma frequency is 7.34 eV in the ab plane and 8.45 along c, with a root mean square of 7.73.", "The resistivity times λ is 12.9 × 10⁻¹⁶ Ω m² in the ab plane and 9.82 along c, with a harmonic mean of 11.7.", "The remaining notes are on the crystal's structure and ground state.", "Learned potentials relaxed some other structures of this formula and put them higher, and DFT didn't calculate them, so one may still be lower."]}, "run_times": {"this_property": ["r²SCAN single point with band energies, 6 runs (3 atoms, 600 k-points): from 7 s (bands at 105 k-points) to 12 s (bands at 278 k-points) on 4 vCPUs (AMD EPYC), summing to 58 s.", "r²SCAN single point with band energies (3 atoms, 600 k-points, bands at 1,724 k-points): 8 s on 16 vCPUs (AMD EPYC).", "BoltzTraP2, band interpolation and Boltzmann transport, 4 runs (3 atoms, 4 bands): from 7 s (105 irreducible k-points) to 21 s (1,724 irreducible k-points) on 4 vCPUs (Intel Xeon), summing to 46 s.", "Together these used 9.1 vCPU-minutes."]}}